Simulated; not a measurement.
{"formula": "Ca8Sb4H2O", "space_group": "I4/mmm", "property": "Bader charges", "method": {"name": "r²SCAN, with Bader's analysis of the density", "program": "our DFT code", "known_error": "In our tests on over 100 crystals, our DFT code's and VASP's mean charges of an element differed by 0.01 e in the median, and by about 0.3 e at most, in perchlorates, where our DFT code's match a calculation with all the electrons."}, "notes": ["Sites are numbered by element in the order of the structure's list, and are given only where an element's atoms differ by 0.05 e or more.", "A Bader charge is not an oxidation state: in a salt it's usually smaller, and in an alloy it also counts how the atoms share the space.", "Our own script averages the atoms' charges, and gives any maximum of the density on a bond between two like atoms of a non-metal or metalloid to those atoms.", "The values leave out spin–orbit coupling.", "The remaining notes are on the crystal's structure and ground state.", "With spin–orbit coupling a gap in r²SCAN is usually too narrow, so it needn't be nearer the real one than the gap without."], "caution": "The crystal's structure or ground state is in some doubt; see the notes after the results.", "values": {"mean_charges_e": {"Ca": 1.42, "Sb": -2.05, "O": -1.55, "H": -0.8}, "charges_of_unlike_sites_e": {"Ca1": 1.4, "Ca2": 1.38, "Ca3": 1.45, "Ca4": 1.44, "Sb1": -2.02, "Sb2": -2.08}, "mean_basin_volumes_Å3": {"Ca": 14.6, "Sb": 52.0, "O": 16.4, "H": 10.8}}, "structure": {"cell": {"a": 4.64, "c": 33.672}, "sites": [["Ca", "4c", 0, 0.5, 0], ["Ca", "4d", 0, 0.5, 0.25], ["Ca", "4e", 0, 0, 0.0818], ["Ca", "4e", 0, 0, 0.339], ["Sb", "4e", 0, 0, 0.1785], ["Sb", "4e", 0, 0, 0.4325], ["O", "2a", 0, 0, 0], ["H", "4e", 0, 0, 0.2716]], "relaxed_in": "r²SCAN", "starting_structure": "a calculated one, made by putting other elements into a structure from the Materials Project or the Crystallography Open Database and relaxing it with the learned potential PET-OMat"}, "ground_state": {"method": "r²SCAN", "program": "our DFT code", "energy_above_hull_meV_per_atom": 14, "magnetic_order": "none"}, "notes_on_the_results": {"notes": ["The remaining notes are on the crystal's structure and ground state.", "Without spin–orbit coupling, a narrow gap in r²SCAN of a compound of Sb, Te, Hg or Tl can be too wide as well as too narrow."]}, "run_times": {"this_property": ["Our DFT code, r²SCAN single point with Bader charges (15 atoms, 128 k-points): 33 s on 4 vCPUs (Intel Xeon)."]}}